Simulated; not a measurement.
{"material": "amorphous Al₅₉Si₄₁ oxynitride with 12% N", "family": "amorphous high-κ oxides", "design": {"base": "Al", "second": "Si", "second_percent": 41, "third": null, "third_percent": 0, "fourth": null, "fourth_percent": 0, "nitrogen": 12}, "nominal_atomic_percent": {"Al": 22.62, "N": 7.4, "O": 54.26, "Si": 15.72}, "method": "One cell of this glass, which learned potentials quenched from the melt and DFT then relaxed. One cell's values scatter about the glass's. Springs kept the hot anions from pairing. So fast a quench leaves more disorder than a real glass has, and the composition may really crystallise or unmix. VASP then calculated the cells in r²SCAN+rVV10 at one k-point, without spin. A cell counts as relaxed if no force is over 0.15 eV/Å. A learned potential proposes how the ions follow a strain or a field, and directions in which it slides are pinned. That can leave one cell's modulus a fifth too high. The moduli are Voigt's averages, an upper bound. Neighbours are counted within 1.32 times the cation's usual distance to its three nearest anions, and their means are over the cations. The mean bond length averages each kind of bond's median. The formation energy is from the elements' crystals and molecules, whose runs had their own cutoff and k-meshes, with no correction. The electrons' responses are plain r²SCAN's. The spectrum is of independent electrons on a finer mesh, with the empty bands raised by HSE06's shift. Tauc's line is fitted where α is 30,000 to 200,000 per cm, and no gap is given where it ends well below the cells' lowest transitions. The index is at 633 nm, from ε∞ in a finite field, with that spectrum's dispersion.", "check_against_measurements": {"summary": "Against measurements on dense films and bulk glasses of oxides and oxynitrides, this method's mean error, and its root-mean-square error in a change, were: density 1% low and 5% (45 cases); Young's modulus 18% low and 21% (29 cases); index 1% high and 3% (34 cases); dielectric constant κ 3% low and 37% (76 cases); Tauc gap 13% low and 23% (31 cases, and 1 with no value). Over amorphous materials of all sorts, they were 1% high and 2% for 50 bond lengths, and 1% high and 13% for 53 coordination numbers. No formation energy or thermal conductivity was compared.", "properties": {"density": {"bar": "met", "least_change_taken_as_resolved": "12%"}, "Young's modulus": {"bar": "missed, with an error in a change of 21% (23% among films), against a bar of 11% and 64% for predicting no change", "least_change_taken_as_resolved": "26%"}, "refractive index": {"bar": "missed, with an error in a change of 4.1% among films, against a bar of 3.5% and 19% for predicting no change", "least_change_taken_as_resolved": "7%"}, "dielectric constant κ": {"bar": "missed, with an error in a change of 37% (45% among films), against a bar of 15% and 90% for predicting no change", "least_change_taken_as_resolved": "57%"}, "Tauc gap": {"bar": "missed, with an error in a change of 23%, against a bar of 9% and 39% for predicting no change", "least_change_taken_as_resolved": "26%"}, "mean bond length": {"bar": "missed, with an error in a change of 2.7% among films, against a bar of 2% and 22% for predicting no change", "least_change_taken_as_resolved": "4%"}, "mean coordination number": {"bar": "missed, with an error in a change of 13% (15% among films), against a bar of 10% and 69% for predicting no change", "least_change_taken_as_resolved": "17%"}}}, "atoms_in_the_cell": {"Al": 23, "N": 7, "O": 54, "Si": 15}, "density_g_per_cm3": 2.801, "youngs_modulus_gpa": 114.383, "mean_coordination": 4.158, "mean_bond_length_angstrom": 1.742, "formation_energy_ev_per_atom": -2.839, "static_dielectric_constant": 6.915, "refractive_index": 1.648, "tauc_gap_ev": 5.54, "bulk_modulus_gpa": 91.738, "shear_modulus_gpa": 44.259, "electronic_dielectric_constant": 2.673, "hse06_gap_between_levels_at_gamma_ev": 4.566, "failures": [], "structure_from_the_learned_potential": {"cubic_cell_side_angstrom": 10.61, "positions_angstrom": {"Al": [[6.674, 7.396, 8.942], [0.097, 8.999, 6.08], [6.175, 3.578, 2.031], [5.734, 9.211, 0.222], [3.18, 8.304, 5.905], [8.782, 4.741, 2.578], [2.756, 3.908, 7.859], [3.792, 7.4, 0.123], [9.914, 7.578, 3.084], [7.156, 5.268, 7.229], [1.517, 6.459, 0.805], [7.393, 7.825, 5.859], [3.987, 1.678, 6.336], [8.124, 10.171, 7.221], [9.509, 3.861, 7.595], [1.735, 8.231, 3.488], [3.338, 0.523, 9.122], [9.682, 8.171, 8.694], [1.988, 0.32, 4.403], [9.726, 6.155, 5.478], [2.998, 2.837, 3.467], [8.197, 1.722, 1.242], [7.869, 4.685, 10.414]], "N": [[9.71, 10.506, 6.465], [3.284, 6.126, 1.338], [0.525, 8.259, 7.762], [2.28, 9.844, 2.913], [1.644, 2.298, 2.323], [2.991, 1.748, 4.857], [2.595, 0.588, 0.22]], "O": [[1.086, 4.266, 8.428], [6.398, 4.943, 5.667], [3.352, 3.116, 0.269], [0.139, 1.295, 4.382], [3.028, 7.428, 7.378], [6.445, 10.014, 1.618], [8.397, 5.904, 1.078], [9.67, 1.229, 1.943], [9.749, 7.571, 10.285], [3.012, 4.629, 6.281], [0.16, 8.43, 4.323], [7.702, 1.152, 10.299], [0.682, 5.515, 5.57], [9.889, 3.53, 3.179], [7.059, 7.117, 4.343], [5.365, 10.559, 9.609], [6.617, 7.02, 7.203], [4.437, 3.702, 2.629], [1.902, 9.583, 5.629], [0.864, 7.292, 2.209], [2.558, 4.714, 3.717], [7.629, 3.476, 7.561], [5.538, 2.494, 6.217], [3.174, 2.023, 7.954], [4.036, 4.587, 8.886], [7.234, 5.664, 9.084], [2.727, 9.665, 8.562], [9.376, 6.033, 3.712], [6.956, 9.522, 6.047], [5.516, 2.453, 9.362], [4.696, 8.59, 5.131], [9.147, 7.764, 6.018], [7.128, 0.986, 7.794], [8.093, 8.851, 8.402], [0.788, 2.552, 10.376], [7.03, 4.679, 3.152], [5.865, 0.202, 4.175], [8.815, 8.351, 2.061], [4.04, 9.007, 0.958], [4.294, 0.801, 2.17], [2.157, 7.447, 9.961], [5.82, 4.299, 0.412], [10.27, 2.61, 6.71], [6.663, 1.863, 2.283], [9.387, 4.047, 9.418], [0.575, 5.099, 0.407], [7.188, 8.053, 0.015], [4.876, 6.023, 3.6], [2.554, 7.069, 4.69], [4.625, 0.064, 6.616], [8.092, 3.516, 1.169], [5.095, 7.803, 9.664], [8.131, 1.827, 5.507], [8.957, 5.333, 6.816]], "Si": [[5.456, 9.94, 5.469], [0.016, 2.14, 2.875], [6.313, 5.71, 4.279], [3.79, 5.286, 2.679], [8.536, 7.534, 0.743], [5.808, 0.471, 2.603], [2.072, 8.213, 8.421], [2.207, 5.485, 5.197], [0.383, 4.025, 9.871], [7.034, 2.297, 6.615], [4.633, 3.67, 10.043], [3.174, 10.322, 1.575], [9.753, 1.41, 5.773], [6.441, 1.147, 9.341], [2.077, 2.125, 0.681]]}}, "structure_relaxed_by_dft": {"cubic_cell_side_angstrom": 10.591, "positions_angstrom": {"Al": [[6.657, 7.382, 8.924], [0.094, 8.98, 6.075], [6.172, 3.569, 2.03], [5.717, 9.191, 0.221], [3.178, 8.282, 5.898], [8.769, 4.735, 2.579], [2.765, 3.911, 7.847], [3.777, 7.387, 0.115], [9.891, 7.567, 3.091], [7.134, 5.264, 7.226], [1.5, 6.448, 0.805], [7.367, 7.814, 5.835], [3.974, 1.683, 6.324], [8.11, 10.151, 7.207], [9.481, 3.859, 7.579], [1.738, 8.21, 3.479], [3.349, 0.509, 9.099], [9.673, 8.184, 8.703], [1.972, 0.315, 4.405], [9.713, 6.157, 5.482], [2.991, 2.83, 3.46], [8.187, 1.712, 1.235], [7.858, 4.679, 10.398]], "N": [[9.7, 10.496, 6.461], [3.273, 6.114, 1.327], [0.52, 8.208, 7.739], [2.268, 9.828, 2.912], [1.643, 2.298, 2.306], [2.975, 1.741, 4.851], [2.592, 0.575, 0.211]], "O": [[1.104, 4.276, 8.418], [6.373, 4.939, 5.666], [3.353, 3.104, 0.255], [0.145, 1.279, 4.366], [3.032, 7.394, 7.364], [6.434, 9.979, 1.622], [8.381, 5.893, 1.088], [9.659, 1.213, 1.935], [9.732, 7.562, 10.282], [3.02, 4.61, 6.259], [0.171, 8.404, 4.329], [7.696, 1.123, 10.276], [0.685, 5.508, 5.569], [9.866, 3.517, 3.178], [7.032, 7.113, 4.318], [5.336, 10.553, 9.589], [6.595, 7.017, 7.186], [4.431, 3.687, 2.623], [1.906, 9.556, 5.625], [0.854, 7.279, 2.208], [2.544, 4.702, 3.7], [7.615, 3.469, 7.544], [5.524, 2.49, 6.191], [3.181, 2.028, 7.95], [4.045, 4.598, 8.866], [7.218, 5.654, 9.071], [2.723, 9.633, 8.545], [9.358, 6.02, 3.718], [6.943, 9.511, 6.038], [5.539, 2.474, 9.338], [4.687, 8.581, 5.119], [9.115, 7.766, 5.995], [7.113, 0.987, 7.769], [8.078, 8.839, 8.399], [0.782, 2.537, 10.342], [7.021, 4.663, 3.156], [5.859, 0.216, 4.174], [8.788, 8.348, 2.074], [4.03, 8.983, 0.959], [4.286, 0.797, 2.16], [2.142, 7.425, 9.944], [5.814, 4.305, 0.422], [10.259, 2.628, 6.68], [6.655, 1.855, 2.272], [9.367, 4.046, 9.396], [0.567, 5.077, 0.425], [7.163, 8.032, 0.023], [4.855, 6.004, 3.598], [2.556, 7.053, 4.677], [4.619, 0.072, 6.622], [8.076, 3.506, 1.166], [5.077, 7.794, 9.635], [8.121, 1.833, 5.479], [8.931, 5.335, 6.809]], "Si": [[5.446, 9.933, 5.466], [0.023, 2.132, 2.864], [6.298, 5.697, 4.269], [3.777, 5.272, 2.663], [8.514, 7.526, 0.756], [5.8, 0.468, 2.598], [2.063, 8.181, 8.401], [2.207, 5.471, 5.182], [0.383, 4.017, 9.85], [7.021, 2.296, 6.589], [4.635, 3.675, 10.025], [3.159, 10.298, 1.57], [9.744, 1.412, 5.759], [6.434, 1.148, 9.315], [2.074, 2.113, 0.665]]}}, "run_times": ["melt and quench on the learned potential PET-MAD-S 1.6 (with VASP's single points, to correct its pressure), 6 runs (99 to 102 atoms): 2,600 to 6,880 s each on 4 vCPUs (AMD EPYC, Intel Xeon).", "r²SCAN+rVV10 relaxation in VASP, 6 runs (99 to 102 atoms): 259 to 756 s each on 16 vCPUs (AMD EPYC).", "r²SCAN response to a field in VASP, 4 runs (99 to 102 atoms): 420 to 852 s each on 16 vCPUs (AMD EPYC, Intel Xeon).", "r²SCAN+rVV10 force constants in VASP, 4 runs (99 to 102 atoms): 314 to 1,245 s each on 16 vCPUs (AMD EPYC, Intel Xeon).", "r²SCAN+rVV10 elastic constants in VASP, with no result: 636 s on 16 vCPUs (Intel Xeon).", "HSE06 levels in VASP, 4 runs (99 to 102 atoms): 82 to 115 s each on 16 vCPUs (AMD EPYC, Intel Xeon).", "r²SCAN optical spectrum in VASP, 4 runs (99 to 102 atoms): 311 to 690 s each on 16 vCPUs (AMD EPYC, Intel Xeon).", "r²SCAN+rVV10 elastic constants in VASP, 5 runs (99 to 102 atoms): 588 to 820 s each on 16 vCPUs (AMD EPYC, Intel Xeon)."]}